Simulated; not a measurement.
{"formula": "Zr2ZnSb3", "space_group": "P-4m2", "property": "Bader charges", "method": {"name": "r²SCAN, with Bader's analysis of the density", "program": "our DFT code", "known_error": "In our tests on over 100 crystals, our DFT code's and VASP's mean charges of an element differed by 0.01 e in the median, and by about 0.3 e at most, in perchlorates, where our DFT code's match a calculation with all the electrons."}, "notes": ["Sites are numbered by element in the order of the structure's list, and are given only where an element's atoms differ by 0.05 e or more.", "A Bader charge is not an oxidation state: in a salt it's usually smaller, and in an alloy it also counts how the atoms share the space.", "Our own script averages the atoms' charges, and gives any maximum of the density on a bond between two like atoms of a non-metal or metalloid to those atoms.", "Electrons between the atoms, as in an electride, count as an atom's unless the density has a maximum there.", "The values leave out spin–orbit coupling."], "structure": {"cell": {"a": 3.957, "c": 8.654}, "sites": [["Zr", "2g", 0, 0.5, 0.2661], ["Zn", "1a", 0, 0, 0], ["Sb", "1b", 0.5, 0.5, 0], ["Sb", "2g", 0, 0.5, 0.6254]], "relaxed_in": "r²SCAN", "starting_structure": "a calculated one, made by putting other elements into a structure from the Materials Project or the Crystallography Open Database and relaxing it with the learned potential PET-OMat"}, "values": {"mean_charges_e": {"Zr": 1.44, "Zn": -0.14, "Sb": -0.91}, "charges_of_unlike_sites_e": {"Sb1": -0.81, "Sb2": -0.96}, "mean_basin_volumes_Å3": {"Zr": 15.6, "Zn": 17.1, "Sb": 29.1}}, "ground_state": {"method": "r²SCAN", "program": "our DFT code", "energy_above_hull_meV_per_atom": 5, "magnetic_order": "none"}, "run_times": {"this_property": ["Our DFT code, r²SCAN single point with Bader charges (6 atoms, 648 k-points): 23 s on 4 vCPUs (AMD EPYC)."]}}